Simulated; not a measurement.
{"formula": "CuGa2Se3Br", "space_group": "Cm", "property": "spin–orbit splittings at the band edges", "method": {"name": "r²SCAN with spin–orbit coupling", "program": "dft", "known_error": "In our tests on 11 semiconductors with no atom heavier than tellurium, r²SCAN's split-off energies were typically 5% under the measured ones (in Carrier and Wei, arXiv:cond-mat/0403409), while its gaps are usually too narrow, and its spin splittings have had only one test against measurement (Sakano et al., arXiv:1205.3005)."}, "notes": ["The bands, and so the gap, were made self-consistent with spin–orbit coupling, with no atom moved.", "Coordinates of k are in the reciprocal axes of the conventional cell.", "The remaining notes are on the crystal's structure and ground state.", "r²SCAN binds monovalent Cu in halides too weakly against divalent Cu and the metal, by 0.3 to 0.5 eV for each Cu atom in our tests against measurement. So it makes the real CuCl, CuBr and CuI unstable, and halides with less Cu too stable.", "r²SCAN+rVV10 puts Cu's and Ag's filled d levels too high, so such a compound's gap is typically 0.6 to 1.1 eV too narrow, and can close."], "caution": "Some of these results are doubtful; see the notes after them.", "structure": {"cell": {"a": 12.858, "b": 3.858, "c": 6.876, "beta": 99.02}, "sites": [["Cu", "2a", 0, 0, 0], ["Ga", "2a", 0.2553, 0, 0.7363], ["Ga", "2a", 0.5007, 0, 0.4901], ["Se", "2a", 0.4439, 0, 0.8102], ["Se", "2a", 0.6943, 0, 0.5326], ["Se", "2a", 0.9355, 0, 0.3022], ["Br", "2a", 0.196, 0, 0.0443]], "relaxed_in": "r²SCAN+rVV10", "starting_structure": "a calculated one, made by putting other elements into a structure from the Materials Project or the Crystallography Open Database and relaxing it with the learned potential PET-OMat"}, "values": {"r²SCAN_gap_without_the_coupling_eV": 0.87, "r²SCAN_gap_with_the_coupling_eV": 0.86, "valence_top_at": "zone-boundary point k = (1, 0, 0)", "conduction_bottom_at": "Γ", "valence_spin_splitting_meV": 0, "valence_spin_splitting_coefficient_α_eV_Å": "under 0.05", "conduction_spin_splitting_meV": 0, "conduction_spin_splitting_coefficient_α_eV_Å": 0.15}, "ground_state": {"method": "r²SCAN+rVV10", "program": "dft", "energy_above_hull_meV_per_atom": 25, "magnetic_order": "none"}, "notes_on_the_results": {"notes": ["r²SCAN's gap with the coupling, 0.86 eV, is well under HSE06's with spin–orbit coupling, 1.66, which can make the spin splittings many times too large.", "Without the coupling, neither edge is a threefold level that lies clear of the other bands, so no split-off energy is given.", "Spins at the valence edge: the band's two branches lie within 1 meV of each other. Near the zone-boundary point k = (1, 0, 0) they have no splitting that is linear in k, or one with a coefficient under 0.05 eV Å. The fit gives about 0.024, which is too small to be resolved here.", "Spins at the conduction edge: the band's two branches lie within 1 meV of each other. Near Γ they part by 2αk, with a linear coefficient α of 0.15 eV Å along [0 1 0], 0.06 roughly along [3 0 −1], and next to nothing at right angles to both. The spins mix Rashba's pattern with Dresselhaus's. Their component along any one axis makes up at most 87% of their squared length, with each direction of k weighted by its splitting squared. Rashba's pattern makes up 83% of the spins' squared length, with the same weights."]}, "run_times": {"this_property": ["r²SCAN single point, 2 runs (7 atoms): 8 s (60 k-points) and 23 s (240 k-points) on 4 vCPUs (Intel Xeon).", "r²SCAN single point with band energies (7 atoms, 128 k-points, bands at 236 k-points): 17 s on 16 vCPUs (Intel Xeon).", "r²SCAN single point with band energies (7 atoms, 128 k-points, bands at 32 k-points): 15 s on 4 vCPUs (Intel Xeon).", "r²SCAN+SOC single point with band energies (7 atoms, 96 k-points, with a search for the band edges over many further k-points): 25 s on 16 vCPUs (Intel Xeon).", "Together these used 14 vCPU-minutes."]}}